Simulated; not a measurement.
{"formula": "La2Th2S7", "space_group": "Imm2", "property": "relaxed structure and formation energy", "method": {"name": "r²SCAN", "program": "our DFT code", "known_error": "On compounds other than oxides and halides in our tests, it missed measured formation enthalpies by 0.06 eV per atom and volumes by 1.6% on average. Its competing phases and elements may have used any of our builds. Put on one zero, their energies agreed within 0.13 meV per atom in nine of ten, but about one magnetic run in fifty ended in another state."}, "notes": ["A learned potential took the relaxation's first steps, and DFT finished it. No distortion of lower symmetry was looked for, except any that an order of spins or orbitals brings, so the crystal may be unstable against one.", "The values with spin–orbit coupling rest on a further run, with no atom moved. All the others leave it out. In our tests on ThN and ThTe, the coupling raised the formation energy by 0.01 eV per atom in our DFT code, but by 0.06 and 0.03 in VASP.", "The hull is built from a list of measured and predicted phases of these elements, in the same method. Most of those were relaxed by a learned potential and then loosely by DFT, which in a few left the potential's cell as it was.", "In our tests the cohesive energies of Th to Cm missed by up to 1 eV per atom.", "A label such as La1 counts that element's sites, in the structure's order.", "The formation energy is relative to double hcp La, fcc Th and orthorhombic S₈.", "Our list of phases has no other structure of this formula, so none was compared.", "Thorium has no stable isotope, so this crystal is radioactive."], "structure": {"cell": {"a": 4.135, "b": 14.468, "c": 8.814}, "sites": [["La", "2a", 0, 0, 0], ["La", "2b", 0, 0.5, 0.0387], ["Th", "4d", 0, 0.2409, 0.2544], ["S", "2a", 0, 0, 0.3179], ["S", "4d", 0, 0.1158, 0.7244], ["S", "4d", 0, 0.3121, 0.9453], ["S", "4d", 0, 0.3565, 0.5562]], "relaxed_in": "r²SCAN", "before_relaxation": {"source": "a calculated one from the Alexandria database", "space_group": "Imm2", "cell": {"a": 4.132, "b": 14.429, "c": 8.816}, "sites": [["La", "2a", 0, 0, 0], ["La", "2b", 0, 0.5, 0.0389], ["Th", "4d", 0, 0.2409, 0.2544], ["S", "2a", 0, 0, 0.3179], ["S", "4d", 0, 0.1158, 0.7242], ["S", "4d", 0, 0.3119, 0.9455], ["S", "4d", 0, 0.3566, 0.5561]]}}, "values": {"formation_energy_eV_per_atom": -2.378, "energy_above_hull_meV_per_atom": 57, "cohesive_energy_eV_per_atom": 6.05, "band_gap_eV": 0.99, "gap_is_direct": false, "least_direct_gap_eV": 1.26, "density_g_per_cm3": 6.09, "volume_Å3_per_atom": 23.97, "magnetic_order": "none", "formation_energy_with_spin_orbit_eV_per_atom": -2.377, "band_gap_with_spin_orbit_eV": 0.97, "least_direct_gap_with_spin_orbit_eV": 1.26, "dimensions_of_bonding": 3, "is_polar": true, "nearest_neighbours_Å": {"Th–S": 2.77, "La–S": 2.8}, "neighbours": {"La1": "7 S (1 at 2.80, 2 at 2.95 and 4 at 2.97 Å)", "La2": "8 S (4 at 2.84 and 4 at 3.12 Å)", "Th": "9 S (8 at 2.77 to 3.14 and 1 at 3.53 Å)", "S1": "3 La (1 at 2.80 and 2 at 2.84 Å) and 2 Th at 3.53 Å", "S2": "2 Th at 2.94 Å and 3 La (1 at 2.95 and 2 at 3.12 Å)", "S3": "3 Th (2 at 2.77 and 1 at 2.91 Å) and 1 La at 2.84 Å", "S4": "2 La at 2.97 Å and 3 Th (2 at 3.05 and 1 at 3.14 Å)"}, "lowest_mixture_of_other_formulas": [{"formula": "La2ThS5", "space_group": "Pnma", "share_of_atoms": 0.727, "formation_energy_eV_per_atom": -2.481, "structure_is_from": "the Materials Project"}, {"formula": "ThS2", "space_group": "Fm-3m", "share_of_atoms": 0.273, "formation_energy_eV_per_atom": -2.315, "structure_is_from": "Alexandria"}], "energy_above_that_mixture_meV_per_atom": 57}, "notes_on_the_results": {"notes": ["Through its 7 S, La1 shares faces with 2 Th, edges with 4 La and 4 Th, and corners with 2 La and 4 Th. Through its 8 S, La2 shares faces with 2 La and 2 Th, edges with 2 La and 4 Th, and corners with 2 La and 4 Th. Through its 9 S, Th shares faces with 2 La and 2 Th, edges with 4 La and 4 Th, and corners with 4 La and 1 Th.", "The ThS₂ in the mixture lies 13 meV per atom below a measured form, which is in space group Pnma (COD 7222862).", "No moments survive from a start with parallel spins.", "The band gap is indirect, from Γ to the zone-boundary point k = (0, 1, 0). The least direct gap lies at the zone-boundary point k = (0, 1, 0). Here k is in the reciprocal axes of the conventional cell.", "At its size, the gap in r²SCAN is typically 20 to 40% too narrow, by our tests, and can be under half the real one."]}, "run_times": {"relaxation_and_ground_state": ["The learned potential PET-MAD, first guess at the structure, which DFT may not use (11 atoms): 12 s on 4 vCPUs (AMD EPYC).", "Our DFT code, r²SCAN single point, 4 runs (11 atoms): from 13 s (24 k-points) to 60 s (135 k-points) on 4 vCPUs (Intel Xeon), summing to 2.5 min.", "Our DFT code, r²SCAN relaxation (11 atoms, 80 k-points, 6 steps): 17 s on 16 vCPUs (Intel Xeon).", "Our DFT code, r²SCAN single point with band energies (11 atoms, 40 k-points, bands at 76 k-points): 14 s on 16 vCPUs (Intel Xeon).", "Our DFT code, r²SCAN single point with band energies, 2 runs (11 atoms, 40 k-points): 8 s (bands at 11 k-points) and 33 s (bands at 30 k-points) on 4 vCPUs.", "Our DFT code, r²SCAN+SOC single point with band energies (11 atoms, 24 k-points, bands at 11 k-points): 17 s on 16 vCPUs (Intel Xeon).", "Together these used 26 vCPU-minutes."]}}